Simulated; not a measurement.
{"formula": "C12H11HgI2N3O2", "space_group": "P-1", "property": "orbital make-up of the electronic states", "method": {"name": "r²SCAN+rVV10, with Löwdin's projections of the states", "program": "our DFT code", "known_error": "In our tests on 61 crystals, our DFT code and VASP agreed within 0.05 eV on a centre and 1 point on a share nine times in ten, but another choice of orbitals often changes a share by 10 to 60% of itself, and typically moves a centre by 0.1 eV, or by 0.3 for an early metal's d and 0.7 for a metal's p."}, "notes": ["Our DFT code projects the states on free atoms' orbitals, made orthogonal by Löwdin's method, and our own script averages over energy, so counts and shares are approximate.", "A shell's centre is the mean energy of the middle 80% of its filled states, over all its element's atoms, and its marks are the means around their 10% and 90% points. Its count includes its share of the bonds, so a formally empty shell has one too.", "What a shell has below the lowest energy that is counted, as in the 2s bands of N, O and F, is left out, so its count can be short.", "Energies are from the valence-band top, and states are counted down to −12 eV, or −17 for Hg 5d. A shell may have gaps between its marks, so its centre is a mean and needn't be a level. Weight in a distant band can pull a mark far out, and the centre too.", "The shares of the highest filled and the lowest empty state are means over any states that are degenerate with them. Those within 0.3 eV can differ, since a flatter band nearby can outweigh that state.", "The rest of the states lies in shells that aren't named, such as most elements' outer s, or in no orbital, as between the atoms. At the lowest empty state it is so large that the named shells are a poor description. Most metals' empty p shells aren't projected on, so their neighbours' counts and shares take in part of that weight.", "These states are calculated without spin–orbit coupling, which would split Hg 5d and I 5p."], "caution": "The crystal's structure or ground state is in some doubt; see the notes after the results.", "structure": {"cell": {"a": 6.728, "b": 7.647, "c": 16.505, "alpha": 82.56, "beta": 81.18, "gamma": 68.3}, "sites": [["Hg", "2i", 0.1932, 0.1739, 0.4535], ["C", "2i", 0.0449, 0.276, 0.8511], ["C", "2i", 0.0923, 0.2415, 0.9321], ["C", "2i", 0.1144, 0.1296, 0.7999], ["C", "2i", 0.2099, 0.0588, 0.9619], ["C", "2i", 0.2105, 0.1136, 0.1066], ["C", "2i", 0.2324, 0.9465, 0.8286], ["C", "2i", 0.2392, 0.0913, 0.2562], ["C", "2i", 0.2808, 0.9106, 0.9092], ["C", "2i", 0.2933, 1.0013, 0.1838], ["C", "2i", 0.4353, 0.8168, 0.3243], ["C", "2i", 0.464, 0.582, 0.8946], ["C", "2i", 0.4875, 0.728, 0.2513], ["O", "2i", 0.106, 0.2836, 0.1063], ["O", "2i", 0.3968, 0.7391, 0.9435], ["N", "2i", 0.2644, 1.0071, 0.0418], ["N", "2i", 0.3098, 0.9978, 0.3262], ["N", "2i", 0.4151, 0.8186, 0.1816], ["H", "2i", 0.0447, 0.5809, 0.1712], ["H", "2i", 0.0386, 0.3549, 0.9722], ["H", "2i", 0.078, 0.1553, 0.7367], ["H", "2i", 0.1381, 0.2393, 0.2574], ["H", "2i", 0.2839, 0.833, 0.7883], ["H", "2i", 0.3236, 0.5565, 0.8807], ["H", "2i", 0.3519, 0.8687, 0.0545], ["H", "2i", 0.4102, 0.4198, 0.7498], ["H", "2i", 0.4933, 0.7414, 0.3814], ["H", "2i", 0.4378, 0.3945, 0.1621], ["H", "2i", 0.4379, 0.5379, 0.0686], ["I", "2i", 0.0938, 0.5162, 0.3747], ["I", "2i", 0.2726, 0.8833, 0.5696]], "relaxed_in": "r²SCAN+rVV10", "starting_structure": "a measured one from the Crystallography Open Database"}, "values": {"filled_shells": {"Hg 5d": {"electrons_per_atom": 9.9, "centre_eV": -6.75, "lower_mark_eV": -7.2, "upper_mark_eV": -5.9}, "C 2p": {"electrons_per_atom": 2.6, "centre_eV": -5.51, "lower_mark_eV": -9.4, "upper_mark_eV": -1.5}, "O 2p": {"electrons_per_atom": 4.4, "centre_eV": -4.15, "lower_mark_eV": -7.8, "upper_mark_eV": -1.0}, "N 2p": {"electrons_per_atom": 3.4, "centre_eV": -5.35, "lower_mark_eV": -9.9, "upper_mark_eV": -1.6}, "H 1s": {"electrons_per_atom": 0.6, "centre_eV": -6.19, "lower_mark_eV": -9.5, "upper_mark_eV": -3.3}, "I 5p": {"electrons_per_atom": 5.5, "centre_eV": -2.0, "lower_mark_eV": -4.1, "upper_mark_eV": -1.1}}, "shares_within_0.3_eV_of_the_valence_band_top_percent": {"C 2p": 63, "O 2p": 22, "N 2p": 11, "H 1s": 2, "the rest": 1}, "shares_within_0.3_eV_of_the_conduction_band_bottom_percent": {"N 2p": 31, "C 2p": 28, "I 5p": 15, "O 2p": 4, "Hg 5d": 1, "the rest": 22}, "shares_of_the_highest_filled_state_percent": {"C 2p": 65, "O 2p": 23, "N 2p": 9, "H 1s": 2, "the rest": 1}, "shares_of_the_lowest_empty_state_percent": {"I 5p": 38, "N 2p": 6, "C 2p": 4, "H 1s": 2, "Hg 5d": 2, "the rest": 49}}, "ground_state": {"method": "r²SCAN+rVV10", "program": "our DFT code", "energy_above_hull_meV_per_atom": 247, "magnetic_order": "none"}, "notes_on_the_results": {"notes": ["The remaining notes are on the crystal's structure and ground state.", "Its volume ends 6% smaller than in the measured structure from which it began. The calculation leaves out thermal and zero-point expansion.", "In our tests on crystals of molecules, so narrow a gap in r²SCAN+rVV10 was typically 25 to 40% narrower than HSE06's, which may itself be too narrow."]}, "run_times": {"this_property": ["Our DFT code, r²SCAN+rVV10 single point with density of states (62 atoms, 48 k-points, 288-point k-mesh for the density of states): 6.1 min on 16 vCPUs (Intel Xeon)."]}}